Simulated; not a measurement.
{"formula": "ScNiCuIn", "space_group": "F-43m", "property": "plasma frequency and Fermi velocity", "method": {"name": "r²SCAN", "program": "The DFT code and BoltzTraP2 26.3.1", "known_error": "In our tests on 28 metals, its plasma frequencies missed the measured ones by 13% in the median and were mostly too high, most of all in the magnets Fe and FeSn, at 1.7 and 2.6 times the measured."}, "notes": ["BoltzTraP2 interpolated the bands from 286 irreducible k-points. The sums over the Fermi surface are at 300 K, without spin–orbit coupling. The plasma frequency is Drude's, unscreened. All electrons are taken to have one mean free path λ, which isn't calculated. Correlations that make electrons heavier are left out."], "values": {"plasma_frequency_eV": 4.82, "rms_fermi_velocity_1e5_m_per_s": 4.95, "resistivity_times_mean_free_path_1e-16_ohm_m2": 10.8}, "structure": {"cell": {"a": 6.294}, "sites": [["Sc", "4a", 0, 0, 0], ["Ni", "4c", 0.25, 0.25, 0.25], ["Cu", "4d", 0.75, 0.75, 0.75], ["In", "4b", 0.5, 0.5, 0.5]], "relaxed_in": "r²SCAN", "starting_structure": "a calculated one from the Open Quantum Materials Database"}, "ground_state": {"method": "r²SCAN", "program": "dft", "energy_above_hull_meV_per_atom": 37, "magnetic_order": "none"}, "notes_on_the_results": {"notes": ["On their own k-mesh, these sums have 0.57 states per eV and atom at the Fermi level."]}, "run_times": {"this_property": ["r²SCAN single point with band energies, 5 runs (4 atoms, 9×9×9 k-mesh): from 8 s (bands at 56 k-points) to 18 s (bands at 320 k-points) on 4 vCPUs (AMD EPYC), summing to 63 s.", "BoltzTraP2, band interpolation and Boltzmann transport, 3 runs (4 atoms, 4 bands): from 7 s (286 irreducible k-points) to 8 s (120 irreducible k-points) on 4 vCPUs (Intel Xeon), summing to 23 s.", "Together these used 5.7 vCPU-minutes."]}}